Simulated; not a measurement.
{"formula": "Pb12Ta9O20F29", "space_group": "I4/m", "property": "Bader charges", "method": {"name": "r²SCAN, with Bader's analysis of the density", "program": "our DFT code", "known_error": "In our tests on over 100 crystals, our DFT code's and VASP's mean charges of an element differed by 0.01 e in the median, and by about 0.3 e at most, in perchlorates, where our DFT code's match a calculation with all the electrons."}, "notes": ["Sites are numbered by element in the order of the structure's list, and are given only where an element's atoms differ by 0.05 e or more.", "A Bader charge is not an oxidation state: in a salt it's usually smaller, and in an alloy it also counts how the atoms share the space.", "Our own script averages the atoms' charges, and gives any maximum of the density on a bond between two like atoms of a non-metal or metalloid to those atoms.", "The values leave out spin–orbit coupling.", "The remaining notes are on the crystal's structure and ground state.", "In a wide-gap oxide of Ti, V, Nb, Ta, Mo or W, the gap in r²SCAN is typically 0 to 15% below the measured edge of absorption, by our tests.", "With spin–orbit coupling a gap in r²SCAN is usually too narrow, so it needn't be nearer the real one than the gap without."], "caution": "The crystal's structure or ground state is in some doubt; see the notes after the results.", "structure": {"cell": {"a": 22.905, "c": 3.894}, "sites": [["Pb", "8h", 0.1025, 0.4557, 0], ["Pb", "8h", 0.2101, 0.6017, 0], ["Pb", "8h", 0.2541, 0.3279, 0], ["Ta", "2a", 0, 0, 0], ["Ta", "8h", 0.0267, 0.7665, 0], ["Ta", "8h", 0.1019, 0.1307, 0], ["O", "8h", 0.0479, 0.198, 0], ["O", "8h", 0.0437, 0.0719, 0], ["O", "8h", 0.076, 0.8313, 0], ["O", "8h", 0.2543, 0.4716, 0], ["O", "8h", 0.363, 0.6085, 0], ["F", "2b", 0, 0, 0.5], ["F", "8h", 0.0044, 0.4359, 0], ["F", "8h", 0.0185, 0.3118, 0], ["F", "8h", 0.0991, 0.7134, 0], ["F", "8h", 0.1133, 0.5765, 0], ["F", "8h", 0.1472, 0.3298, 0], ["F", "8h", 0.1672, 0.194, 0], ["F", "8h", 0.2246, 0.714, 0]], "relaxed_in": "r²SCAN", "starting_structure": "a measured one from the Crystallography Open Database"}, "values": {"mean_charges_e": {"Pb": 1.61, "Ta": 3.1, "O": -1.23, "F": -0.78}, "charges_of_unlike_sites_e": {"Ta1": 3.15, "Ta2": 3.09, "Ta3": 3.11, "O1": -1.25, "O2": -1.19, "O3": -1.22, "O4": -1.26, "O5": -1.24, "F1": -0.73, "F2": -0.76, "F3": -0.8, "F4": -0.79, "F5": -0.78, "F6": -0.78, "F7": -0.8, "F8": -0.78}, "mean_basin_volumes_Å3": {"Pb": 20.5, "Ta": 9.1, "O": 15.5, "F": 12.9}}, "ground_state": {"method": "r²SCAN", "program": "our DFT code", "energy_above_hull_meV_per_atom": 0, "magnetic_order": "none"}, "notes_on_the_results": {"notes": ["The remaining notes are on the crystal's structure and ground state.", "The ground state's band edges weren't searched for again with spin–orbit coupling, so its gap with that may be too wide."]}, "run_times": {"this_property": ["Our DFT code, r²SCAN single point with Bader charges (70 atoms, 40 k-points): 88 s on 16 vCPUs (Intel Xeon)."]}}